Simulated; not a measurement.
{"film": "amorphous InGaZnO₄ (cooled at 270 K/ps)", "defect": "an oxygen vacancy", "method": "Plane-wave PAW DFT in VASP 6.6.1, with the potentials In_d, Ga_d_GW, Zn, O and H, at 450 eV, in a periodic amorphous cell of about 72 metal atoms, made self-consistent at the one k-point (¼, ¼, ¼). Each run begins with a rough one in PBEsol, which in a charged cell gives a BRMIX warning, as it starts from neutral atoms. Every run is a single point at a structure that r²SCAN relaxed in our DFT code, in a cell that a learned potential had quenched. A defect's structure is a minimum from a search about one site. It needn't be the lowest there, nor its charge the stable one. The cell has one defect for about 100 O, and a uniform background cancels any charge. Its O are matched to the perfect film's by the least movement, which also names any vacant site, and a distance from the defect is from the nearest of that site and its H. The O K edge is the absorption of X-rays by one O's 1s electron, in the dipole approximation, as the mean of three polarisations. The cell is made self-consistent, without spin, with a whole 1s electron or half of one taken from that O and from the cell, in the meta-GGA r²SCAN or LAK. With that density held, the empty levels are found at four special k-points. A line's energy is its level, plus the cost in total energy of the whole hole in the same functional, plus one constant for each method, which puts crystalline ZnO's highest peak at 537.6 eV, the median of seven published spectra, which span 1.1 eV. Lines are Gaussians, 1 eV wide at half height, and there are no vibrations or excitations of a second electron. Everything is for 528 to 548 eV. The edge is where the cross-section first reaches 0.25 Mb, the mean energy is weighted by it, and a peak is a maximum that stands out by 3% of the highest. An initial-state shift is the depth of r²SCAN's 1s level with no hole, less the mean in the perfect cell. For that, the levels of the half of the atoms that lie furthest from the defect are aligned with the perfect cell's. The O is the hydroxyl's, or at a vacancy the one within 4 Å whose level the vacancy changes most, up or down. It's compared with the O at the same site of the perfect film. A film's spectrum would be the mean over all its O. The initial-state shifts aren't corrected for the charged defect's periodic images or background. In, Ga and Zn count as bonded to O within 2.65, 2.35 and 2.5 Å, and to H within 2.45, 2.2 and 2.25, and H to O within 1.3.", "film's_making": "The film is modelled by 8 cubic, periodic and stoichiometric cells of 168 atoms, with no surface and no hydrogen of their own. A learned potential cooled each from a melt, at 270 K/ps from 1,900 to 700 K, at no pressure. r²SCAN relaxed the cells to zero pressure, though a cube keeps a shear stress of about 1 GPa, and aged them: it put a vacancy (neutral, and +2) or a proton at each O, or a hydride beside each metal atom, relaxed, undid that and relaxed again, and kept any form that was over 0.04 eV lower with no O–O or metal–metal bond. A wider search can still find lower ones. A sputtered or ALD film isn't made so, and its structure may differ.", "known_errors": "At three sites in r²SCAN with a whole hole, a 3×3×3 mesh in place of the four k-points changed the cross-section by 1% on average, and moved the edge and peaks by at most 0.1 eV, though a faint peak can come or go. No larger cell was tried, and no second code has repeated a spectrum.", "lab_check": "Six measured peaks of crystalline β-Ga₂O₃, In₂O₃ and Mg(OH)₂ were compared with our nearest ones. On the scale that we had fixed beforehand, from the highest peaks of ZnO and MgO, r²SCAN's with a whole hole were 1.0 eV off on average, or 30% of the peaks' spacing, which misses our bar of 15%. That matched different peaks of MgO, so after seeing the spectra we set the scale here on ZnO alone. On it the miss is 0.5 eV (15%) with a whole hole in either functional, which is no fresh test. Half a hole does as well on the oxides, but gives no separate first peak in the hydroxide. The heights weren't checked, and we found no measured spectrum of a film like these or of a defect.", "series": "O K edges: oxygen vacancies in amorphous InGaZnO₄ (cooled at 270 K/ps)", "cell": {"name": "cell 2, site 133", "atoms_with_no_defect": "In24 Ga24 Zn24 O96", "side_Å": 13.05, "film's_density_g/cm³": 5.75}, "charge": "+2", "metals_about_the_vacant_site_in_the_perfect_film": "InGaZn2", "atoms_within_4_Å_of_the_defect_or_described_below,_by_their_numbers_in_this_cell,_xyz_in_Å": "the vacant site: 0.00 0.00 0.00; Zn 56: 0.62 -1.26 0.78; O 142: 1.56 -0.48 -0.70; O 81: 0.55 0.29 2.17; In 1: 1.09 1.73 -1.04; Zn 51: -1.05 1.21 1.69; O 127: -1.07 -2.10 0.36; O 114: -0.11 2.50 0.62; Ga 46: -2.00 -1.49 -1.09; O 85: -2.75 0.13 -1.36; O 140: -0.57 1.80 -2.46; O 118: -0.73 -1.82 -2.42; In 15: 1.70 -1.07 -2.70; O 73: 2.87 1.68 0.49; Zn 57: 3.39 -0.17 0.11; O 165: 1.64 -2.26 2.11; O 77: -2.78 0.75 2.11; In 23: 1.80 2.10 2.29; Zn 61: 0.52 -1.10 3.50; O 98: 2.17 1.08 -2.90", "O": "atom 142", "is": "the most changed O within 4 Å", "neighbours_(and_how_many_O_each_metal_has)": "Zn at 1.92 Å (4 O), Zn at 2.03 Å (4 O), In at 2.09 Å (6 O), In at 2.28 Å (6 O)", "from_the_defect_Å": 1.77, "in_the_perfect_film": "Zn at 1.89 Å (4 O), Zn at 1.97 Å (5 O), In at 2.09 Å (6 O)", "moved_from_there_Å": 1.48, "initial-state_shift_in_r²SCAN_eV": 0.56, "of_which_the_change_from_the_perfect_film_eV": 1.02, "absorption_in_the_perfect_film": {"cross-section_in_Mb_at_every_0.5_eV_from_528_eV": {"r²SCAN, whole hole": "0.00 0.00 0.00 0.00 0.03 0.07 0.15 0.32 0.58 0.79 0.80 0.80 0.83 0.72 0.56 0.49 0.51 0.52 0.56 0.72 0.89 0.92 0.81 0.69 0.59 0.51 0.46 0.42 0.39 0.38 0.39 0.37 0.35 0.38 0.39 0.38 0.36 0.35 0.36 0.38 0.41", "r²SCAN, half a hole": "0.00 0.00 0.00 0.02 0.05 0.11 0.20 0.39 0.63 0.77 0.81 0.87 0.91 0.82 0.65 0.59 0.59 0.57 0.65 0.80 0.96 1.02 0.96 0.86 0.77 0.71 0.63 0.54 0.49 0.49 0.47 0.44 0.46 0.48 0.46 0.43 0.39 0.38 0.41 0.44 0.46", "LAK, whole hole": "0.00 0.00 0.00 0.01 0.03 0.08 0.16 0.34 0.60 0.79 0.79 0.80 0.79 0.66 0.51 0.46 0.49 0.49 0.55 0.72 0.87 0.88 0.78 0.66 0.56 0.49 0.45 0.41 0.38 0.38 0.38 0.37 0.35 0.38 0.39 0.37 0.36 0.34 0.35 0.38 0.40"}, "peaks_in_eV_(and_Mb)": {"r²SCAN, whole hole": "533.9 (0.84), 538.3 (0.93), 544.8 (0.39)", "r²SCAN, half a hole": "533.9 (0.91), 538.4 (1.02), 544.4 (0.48)", "LAK, whole hole": "533.7 (0.81), 538.2 (0.89), 544.7 (0.39)"}, "edge_eV": {"r²SCAN, whole hole": 531.33, "r²SCAN, half a hole": 531.15, "LAK, whole hole": 531.28}, "mean_energy_eV": {"r²SCAN, whole hole": 538.5, "r²SCAN, half a hole": 538.62, "LAK, whole hole": 538.49}}, "absorption_with_the_defect": {"cross-section_in_Mb_at_every_0.5_eV_from_528_eV": {"r²SCAN, whole hole": "0.00 0.00 0.00 0.00 0.00 0.01 0.04 0.12 0.32 0.62 0.87 1.04 1.04 0.95 0.79 0.68 0.71 0.77 0.84 0.79 0.74 0.68 0.54 0.43 0.38 0.35 0.36 0.38 0.38 0.36 0.35 0.36 0.40 0.42 0.41 0.40 0.40 0.40 0.41 0.45 0.44", "r²SCAN, half a hole": "0.00 0.00 0.00 0.00 0.01 0.03 0.08 0.19 0.36 0.57 0.82 1.01 1.06 1.03 0.93 0.81 0.80 0.91 0.97 1.00 1.03 0.88 0.69 0.57 0.50 0.47 0.47 0.46 0.43 0.42 0.42 0.45 0.47 0.47 0.46 0.45 0.45 0.47 0.51 0.51 0.47", "LAK, whole hole": "0.00 0.00 0.00 0.00 0.00 0.01 0.05 0.14 0.37 0.67 0.92 1.06 1.02 0.90 0.74 0.66 0.68 0.74 0.80 0.74 0.70 0.63 0.50 0.40 0.35 0.33 0.34 0.37 0.36 0.35 0.35 0.36 0.40 0.42 0.41 0.40 0.39 0.39 0.41 0.44 0.43"}, "peaks_in_eV_(and_Mb)": {"r²SCAN, whole hole": "533.7 (1.06), 537.0 (0.84), 541.7 (0.39)", "r²SCAN, half a hole": "534.0 (1.06), 537.8 (1.04), 547.2 (0.52)", "LAK, whole hole": "533.6 (1.07), 537.0 (0.80)"}, "edge_eV": {"r²SCAN, whole hole": 531.86, "r²SCAN, half a hole": 531.69, "LAK, whole hole": 531.78}, "mean_energy_eV": {"r²SCAN, whole hole": 538.53, "r²SCAN, half a hole": 538.67, "LAK, whole hole": 538.46}}, "change_from_the_perfect_film_eV": {"edge": {"r²SCAN, whole hole": 0.54, "r²SCAN, half a hole": 0.54, "LAK, whole hole": 0.5}, "mean energy": {"r²SCAN, whole hole": 0.03, "r²SCAN, half a hole": 0.04, "LAK, whole hole": -0.03}}, "run_times": ["r²SCAN ground state, with core levels and field gradients, in VASP, 2 runs (167 to 168 atoms): 799 to 847 s each on 16 vCPUs (AMD EPYC).", "r²SCAN single point with a core hole, and its absorption at that density, in VASP, 2 runs (167 to 168 atoms): 2,394 to 2,814 s each on 16 vCPUs (AMD EPYC, Intel Xeon).", "r²SCAN single point with half a core hole, and its absorption at that density, in VASP, 2 runs (167 to 168 atoms): 2,093 to 2,103 s each on 16 vCPUs (AMD EPYC).", "LAK single point with a core hole, and its absorption at that density, in VASP, 2 runs (167 to 168 atoms): 2,019 to 2,887 s each on 16 vCPUs (Intel Xeon).", "LAK ground state, with core levels and field gradients, in VASP, 2 runs (167 to 168 atoms): 852 to 950 s each on 16 vCPUs (Intel Xeon)."]}